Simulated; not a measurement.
{"formula": "C7H14N2O4", "space_group": "P-1", "property": "electric field gradients and quadrupole couplings", "method": {"name": "r²SCAN+rVV10", "program": "dft", "known_error": "In our tests on 74 crystals, 83 quadrupole couplings of various elements lay typically 10% from the measured ones, and within 25% four times in five, though small ones can be far off."}, "notes": ["The gradients are for atoms at rest. Vzz is the tensor's principal value of largest size. A coupling is the size of eQVzz/h, for the isotope's tabulated quadrupole moment Q (Stone, IAEA, INDC(NDS)-0833, 2021). A site's number counts its element's sites in the structure's order.", "Our tests had no ²H, and no ¹⁴N in a molecule. Where water or a CH₃, NH₃ or NH₄ group turns, a measured coupling is an average, and can be far smaller.", "The remaining notes are on the crystal's structure and ground state.", "In a crystal of molecules, the gap in r²SCAN+rVV10 was typically 35 to 45% narrower than by G₀W₀ in our tests."], "caution": "Some of these results are doubtful; see the notes after them.", "structure": {"cell": {"a": 7.296, "b": 8.163, "c": 8.73, "alpha": 114.78, "beta": 105.09, "gamma": 94.34}, "sites": [["C", "2i", 0.0194, 0.2191, 0.3693], ["C", "2i", 0.0244, 0.7358, 0.3763], ["C", "2i", 0.168, 0.3558, 0.5041], ["C", "2i", 0.2569, 0.5164, 0.8401], ["C", "2i", 0.2785, 0.9764, 0.6462], ["C", "2i", 0.3651, 0.9516, 0.1885], ["C", "2i", 0.445, 0.9065, 0.7283], ["H", "2i", 0.0123, 0.8444, 0.7731], ["H", "2i", -0.0129, 0.1834, 0.9736], ["H", "2i", 0.0869, 0.7498, 0.2817], ["H", "2i", 0.1889, 0.1438, 0.0283], ["H", "2i", 0.2081, 0.6462, 0.8744], ["H", "2i", 0.2419, 0.4636, 0.9327], ["H", "2i", 0.2506, 0.0957, 0.7493], ["H", "2i", 0.2914, 0.4354, 0.5019], ["H", "2i", 0.2686, 0.4353, 0.2022], ["H", "2i", 0.3122, 0.014, 0.5493], ["H", "2i", 0.3724, 0.6403, 0.2871], ["H", "2i", 0.4067, 0.5362, 0.8415], ["H", "2i", 0.4152, 0.8735, 0.8296], ["H", "2i", 0.4642, 0.78, 0.6253], ["O", "2i", 0.1249, 0.2353, 0.0017], ["O", "2i", 0.2347, 0.958, 0.0638], ["O", "2i", 0.3452, 0.8377, 0.2471], ["O", "2i", 0.3681, 0.5323, 0.3082], ["N", "2i", 0.0981, 0.8359, 0.5528], ["N", "2i", 0.1375, 0.3806, 0.6609]], "relaxed_in": "r²SCAN+rVV10", "starting_structure": "a measured one from the Crystallography Open Database"}, "values": {"sites": {"C1": {"Vzz_1e21_V_per_m2": -2.61, "asymmetry": 0.45}, "C2": {"Vzz_1e21_V_per_m2": -2.21, "asymmetry": 0.12}, "C3": {"Vzz_1e21_V_per_m2": -2.86, "asymmetry": 0.28}, "C4": {"Vzz_1e21_V_per_m2": 4.32, "asymmetry": 0.06}, "C5": {"Vzz_1e21_V_per_m2": 4.07, "asymmetry": 0.3}, "C6": {"Vzz_1e21_V_per_m2": 3.87, "asymmetry": 0.27}, "C7": {"Vzz_1e21_V_per_m2": 0.88, "asymmetry": 0.78}, "H1": {"Vzz_1e21_V_per_m2": 2.88, "asymmetry": 0.1, "isotope": "2H", "quadrupole_coupling_size_MHz": 0.199, "highest_NQR_line_MHz": 0.154}, "H2": {"Vzz_1e21_V_per_m2": 3.28, "asymmetry": 0.11, "isotope": "2H", "quadrupole_coupling_size_MHz": 0.226, "highest_NQR_line_MHz": 0.176}, "H3": {"Vzz_1e21_V_per_m2": 2.61, "asymmetry": 0.1, "isotope": "2H", "quadrupole_coupling_size_MHz": 0.181, "highest_NQR_line_MHz": 0.14}, "H4": {"Vzz_1e21_V_per_m2": 3.2, "asymmetry": 0.12, "isotope": "2H", "quadrupole_coupling_size_MHz": 0.221, "highest_NQR_line_MHz": 0.173}, "H5": {"Vzz_1e21_V_per_m2": 2.7, "asymmetry": 0.08, "isotope": "2H", "quadrupole_coupling_size_MHz": 0.186, "highest_NQR_line_MHz": 0.143}, "H6": {"Vzz_1e21_V_per_m2": 2.69, "asymmetry": 0.08, "isotope": "2H", "quadrupole_coupling_size_MHz": 0.186, "highest_NQR_line_MHz": 0.143}, "H7": {"Vzz_1e21_V_per_m2": 2.62, "asymmetry": 0.07, "isotope": "2H", "quadrupole_coupling_size_MHz": 0.181, "highest_NQR_line_MHz": 0.139}, "H8": {"Vzz_1e21_V_per_m2": 2.77, "asymmetry": 0.1, "isotope": "2H", "quadrupole_coupling_size_MHz": 0.191, "highest_NQR_line_MHz": 0.148}, "H9": {"Vzz_1e21_V_per_m2": 3.45, "asymmetry": 0.13, "isotope": "2H", "quadrupole_coupling_size_MHz": 0.239, "highest_NQR_line_MHz": 0.187}, "H10": {"Vzz_1e21_V_per_m2": 2.68, "asymmetry": 0.07, "isotope": "2H", "quadrupole_coupling_size_MHz": 0.185, "highest_NQR_line_MHz": 0.142}, "H11": {"Vzz_1e21_V_per_m2": 3.76, "asymmetry": 0.11, "isotope": "2H", "quadrupole_coupling_size_MHz": 0.26, "highest_NQR_line_MHz": 0.202}, "H12": {"Vzz_1e21_V_per_m2": 2.65, "asymmetry": 0.08, "isotope": "2H", "quadrupole_coupling_size_MHz": 0.183, "highest_NQR_line_MHz": 0.141}, "H13": {"Vzz_1e21_V_per_m2": 2.73, "asymmetry": 0.04, "isotope": "2H", "quadrupole_coupling_size_MHz": 0.189, "highest_NQR_line_MHz": 0.143}, "H14": {"Vzz_1e21_V_per_m2": 2.63, "asymmetry": 0.03, "isotope": "2H", "quadrupole_coupling_size_MHz": 0.182, "highest_NQR_line_MHz": 0.138}, "O1": {"Vzz_1e21_V_per_m2": -12.2, "asymmetry": 0.86, "isotope": "17O", "quadrupole_coupling_size_MHz": 7.54, "highest_NQR_line_MHz": 2.04}, "O2": {"Vzz_1e21_V_per_m2": -11.6, "asymmetry": 0.73, "isotope": "17O", "quadrupole_coupling_size_MHz": 7.17, "highest_NQR_line_MHz": 1.98}, "O3": {"Vzz_1e21_V_per_m2": -13.9, "asymmetry": 0.4, "isotope": "17O", "quadrupole_coupling_size_MHz": 8.58, "highest_NQR_line_MHz": 2.5}, "O4": {"Vzz_1e21_V_per_m2": -13.5, "asymmetry": 0.85, "isotope": "17O", "quadrupole_coupling_size_MHz": 8.37, "highest_NQR_line_MHz": 2.27}, "N1": {"Vzz_1e21_V_per_m2": -3.99, "asymmetry": 0.07, "Vzz_axis": "at 89° to its shortest bond (to C)", "isotope": "14N", "quadrupole_coupling_size_MHz": 1.97, "highest_NQR_line_MHz": 1.52}, "N2": {"Vzz_1e21_V_per_m2": -4.02, "asymmetry": 0.05, "Vzz_axis": "at 89° to its shortest bond (to C)", "isotope": "14N", "quadrupole_coupling_size_MHz": 1.99, "highest_NQR_line_MHz": 1.51}}}, "ground_state": {"method": "r²SCAN+rVV10", "program": "dft", "energy_above_hull_meV_per_atom": 138, "magnetic_order": "none"}, "notes_on_the_results": {"notes": ["By Löwdin's projections, N1's p orbital along the axis of Vzz holds 1.43 electrons, and the two across it 1.20 each on average; N2's p orbital along the axis of Vzz holds 1.42 electrons, and the two across it 1.20 each on average. These counts move charge from anions to cations, so they compare only between sites with like neighbours, and to about 0.03 electron. In our tests such counts followed large changes of a gradient, but not always those of about 10%.", "Where the asymmetry is near 1, Vzz's sign and axis say little.", "The remaining notes are on the crystal's structure and ground state.", "Its volume ends 6% smaller than in the measured structure from which it began. The calculation leaves out thermal and zero-point expansion."]}, "run_times": {"this_property": ["r²SCAN+rVV10 single point with electric field gradients (54 atoms, 96 k-points): 10 s on 16 vCPUs (AMD EPYC).", "r²SCAN+rVV10 single point (54 atoms, 96 k-points): 42 s on 16 vCPUs (Intel Xeon).", "Together these used 14 vCPU-minutes."]}}